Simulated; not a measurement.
{"formula": "Sb2OF8", "space_group": "C2/m", "property": "refractive index and optical absorption", "method": {"name": "r²SCAN+rVV10 by independent particles, moved to HSE06's gap, without excitons, local fields, phonons or spin–orbit coupling", "program": "dft", "known_error": "In our tests on 54 crystals with direct gaps over 1.2 eV, it missed the refractive index measured below the gap by 3% on average, while Abbe numbers were about a quarter too high, and absorption near the edge was often only half the measured."}, "notes": ["Local fields would lower the index and the absorption most for light polarised perpendicular to its layers. In our tests on four layered semiconductors, that index less the one within the layers was 0.2 to 0.6 too high, so a large birefringence may be half the real one, and a small one many times too small or of the wrong sign. If p, d or f levels of Sb form a band edge, spin–orbit coupling mixes them, which can brighten a weak or forbidden transition, though not one that parity forbids, and can shrink the spread between polarisations.", "The remaining notes are on the crystal's structure and ground state.", "The gap of a halide in r²SCAN+rVV10 is typically 25 to 35% too narrow, by our tests."], "values": {"refractive_index_at_long_wavelengths": 1.48, "electronic_permittivity": 2.19, "refractive_index_at_589_nm": 1.5, "refractive_index_at_589_nm_by_polarisation": {"perpendicular to the ab plane": 1.49, "along b": 1.49, "along a": 1.51}, "birefringence_at_long_wavelengths": 0.02, "birefringence_at_589_nm": 0.021, "abbe_number": 45, "onset_of_direct_absorption_at_1_per_μm_eV": 4.33, "onset_above_band_gap_eV": 0.03, "onset_of_direct_absorption_at_10_per_μm_eV": 6.59, "direct_absorption_at_589_nm_per_μm": 0, "efficiency_of_an_ideal_solar_cell_0.5_μm_thick_by_direct_absorption_percent": 0.0}, "structure": {"cell": {"a": 10.249, "b": 6.409, "c": 5.73, "beta": 112.86}, "sites": [["Sb", "4i", 0.1839, 0, 0.0019], ["O", "2a", 0, 0, 0], ["F", "4i", 0.1328, 0, 0.6555], ["F", "4i", 0.282, 0, 0.3493], ["F", "8j", 0.1462, 0.3149, 0.998]], "relaxed_in": "r²SCAN+rVV10", "starting_structure": "a calculated one from the Alexandria database"}, "ground_state": {"method": "r²SCAN+rVV10", "program": "dft", "energy_above_hull_meV_per_atom": 77, "magnetic_order": "none"}, "notes_on_the_results": {"notes": ["Every transition is moved up by 1.21 eV, which makes the least direct gap 4.30 eV, as in HSE06. That is also its band gap.", "The transition across r²SCAN+rVV10's least direct gap, at Γ, is weak: its Kane energy 2|p|²/m is 0.57 eV, as a mean over polarisations. The first transition at that point whose mean Kane energy is 1 eV or more lies 1.77 eV higher.", "Some polarisation reaches 1 per μm at 4.30 eV, and at 5.01 eV all of them do, a spread of 0.71 eV. The first polarisation lies along b and the last nearly perpendicular to the bc plane, 90° apart.", "Up to 11 eV, the mean ε₂, smoothed by 0.1 eV, has peaks of 0.30 at 5.7 eV, 1.1 at 7.0 eV, 1.3 at 10.4 eV and 1.6 at 10.8 eV.", "The onsets share the error of HSE06's gap. In our tests on crystals other than halides to which it gave 4 to 6 eV, HSE06 missed 14 measured band gaps by 0.4 eV on average, nearly always too narrow, and 28 edges of absorption by as much, either way.", "The remaining notes are on the crystal's structure and ground state.", "Another structure of this formula, one from the Materials Project in space group P2/c, whose strongest bonds, judged by their lengths, form chains, lies 18 meV per atom below the crystal."]}, "run_times": {"this_property": ["HSE06 single point with band energies (11 atoms, 30 k-points, bands at 5 k-points): 8 s on 16 vCPUs (AMD EPYC).", "r²SCAN+rVV10 single point with independent-particle optics (11 atoms, 105 k-points, 83 bands, k·p interpolation between the k-points): 51 s on 4 vCPUs (Intel Xeon).", "r²SCAN+rVV10 single point with independent-particle optics (11 atoms, 105 k-points, 1 k-point for the optics, 19 empty bands): 20 s on 4 vCPUs (Intel Xeon).", "Together these used 6.9 vCPU-minutes."]}}